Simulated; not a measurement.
{"material": "PdSi on GaSb(001)", "family": "semiconductors under one contact", "design": {"semiconductor": "GaSb", "face": "(001)", "contact": "PdSi"}, "name": "PdSi on GaSb(001)", "semiconductor": "GaSb", "semiconductor_face": "(001)", "contact": "PdSi", "contact_structure": "MnP type", "contact_space_group": "Pnma", "spin": "none, so any magnetic order is left out", "terminating_element": null, "segregated_element": null, "method": "Periodic cells of alternating semiconductor and contact, each with two interfaces and its own orientation of the contact, which takes the strain. The learned potential PET-MAD chose each cell's endings and arrangement. Our DFT code then relaxed all but the semiconductor's middle in r²SCAN (PAW, 480 eV). A barrier joins r²SCAN's Fermi level to the bulk's HSE06 band edges through the electrostatic potential in that middle, with spin–orbit coupling in the valence edge. It and the interface energy are means of the cell's two interfaces. The interface energy is against the bulk semiconductor and the strained contact, whose strain energy is the learned potential's, at the chemical potentials given, which are in the middle of any range that is left free, and against the pure element for any added atoms. That with no reservoir has each cell at the potentials that favour it least, of those that the two crystals allow. A relaxation has settled once its forces are under 0.12 eV/Å and the next step promises under 0.03 eV, or once they are under 0.35 eV/Å and two steps have gained under 0.03 eV.", "check_against_measurements": {"summary": "The calculated electron barriers were compared with 84 published values, for cleanly laid metals and a few silicides on 16 semiconductors, and their difference between two semiconductors under one contact was 0.42 eV off (root mean square), or 0.38 eV without two partly finished cases. Diamond, SiC, GaN and ZnO were then set aside, as their barriers had been 0.6 to 1.2 eV off in separate checks of changing the contact, and on the other eleven it was 0.30 eV off, against 0.58 eV for predicting none, with barriers that were 0.16 eV too low on average, and nearly 0.4 eV on ZnS, ZnTe and CdTe. The difference between two contacts on one III–V crystal was worse than predicting none, and so was that between two nitrides or other such compounds on Si or Ge. On Ge, counting a later comparison, six of the seven contacts that were calculated under 0.35 eV measure 0.49 to 0.60. The ordered alloys, InAs, GaSb, AlSb, AlP, BP, BAs, BeTe, CdSe, the polar faces of CdS, compound contacts on any of these but Si and Ge, hole barriers, interface energies and the effect of changing the face are unchecked.", "properties": {"electron barrier": {"bar": "missed, with an error in a change of 0.42 eV, against a bar of 0.40 and 1.50 for predicting no change, once two partly finished cases are counted", "least_change_taken_as_resolved": "0.45 eV"}}, "failed": {"a barrier's change between two contacts on one III–V crystal": "an error in a change of 0.22 eV, against a bar of 0.40 and 0.17 for predicting no change", "a barrier's change between two nitrides or other such compounds on Si or Ge": "an error in a change of 0.36 eV, against a bar of 0.40 and 0.26 for predicting no change"}}, "notes": ["every interface is clean and at 0 K; the search lets the outer 3 to 4 Å of each crystal mix, which for a reactive metal can take up most or all of the contact, as that may be only 11 Å thick", "the search is short and can miss the lowest arrangement, and the barriers have no image lowering or band bending", "the k-mesh is shifted to leave out the zone's centre, so states at a band's very edge aren't sampled; a negative barrier means that the Fermi level lies in the band, and its size is rough", "VASP supplied the band edges' small steps from the k-mesh to the true extrema, and the spin–orbit shift"], "caution": "Some of these results are doubtful; see the notes after them.", "electron_barrier_eV": 0.52, "hole_barrier_eV": 0.02, "hse06_band_gap_eV": 0.54, "interface_energy_J_per_m2": 0.53, "interface_energy_with_no_reservoir_J_per_m2": 0.91, "values_are": "means over the cells", "cells_without_a_result": 0, "barrier_standard_error_eV": 0.1, "barrier_standard_error_is": "from the 0.14 eV by which such a contact's cells usually scatter", "chemical_potentials_against_the_elements_eV": {"Ga": -0.23, "Sb": -0.23, "Pd": -0.51, "Si": -0.51}, "cells": [{"contact_face": "(100)", "contact_strains_percent": [5.0, 1.5], "area_angstrom2": 112.8, "formula": "Ga54Pd70Sb54Si58", "electron_barrier_eV": 0.5, "hole_barrier_eV": 0.04, "interface_energy_J_per_m2": 0.6, "rough_electron_barriers_at_the_semiconductors_upper_and_lower_faces_from_the_field_in_its_middle_eV": [0.68, 0.31], "k_mesh": [4, 2, 1], "largest_force_eV_per_angstrom": 0.064, "relaxation_settled": true, "thickest_mixed_layer_angstrom": 1.1, "contact_atoms": 128, "contact_atoms_over_3.6_angstrom_from_the_semiconductors": 91, "structure_from_the_learned_potential": {"lattice_angstrom": [[4.336, 8.672, 0.0], [-8.672, 8.672, 0.0], [3.617, -3.638, 45.047]], "species": ["Pd", "Pd", "Pd", "Pd", "Pd", "Pd", "Pd", "Pd", "Pd", "Pd", "Si", "Si", "Si", "Si", "Si", "Si", "Si", "Si", "Si", "Si", "Pd", "Pd", "Pd", "Pd", "Pd", "Pd", "Pd", "Pd", "Pd", "Pd", "Sb", "Sb", "Sb", "Sb", "Sb", "Sb", "Ga", "Ga", "Ga", "Ga", "Ga", "Ga", "Sb", "Sb", "Sb", "Sb", "Sb", "Sb", "Ga", "Ga", "Ga", "Ga", "Ga", "Ga", "Sb", "Sb", "Sb", "Sb", "Sb", "Sb", "Ga", "Ga", "Ga", "Ga", "Ga", "Ga", "Sb", "Sb", "Sb", "Sb", "Sb", "Sb", "Ga", "Ga", "Ga", "Ga", "Ga", "Ga", "Sb", "Sb", "Sb", "Sb", "Sb", "Sb", "Ga", "Ga", "Ga", "Ga", "Ga", "Ga", "Sb", "Sb", "Sb", "Sb", "Sb", "Sb", "Ga", "Ga", "Ga", "Ga", "Ga", "Ga", "Sb", "Sb", "Sb", "Sb", "Sb", "Sb", "Ga", "Ga", "Ga", "Ga", "Ga", "Ga", "Sb", "Sb", "Sb", "Sb", "Sb", "Sb", "Ga", "Ga", "Ga", "Ga", "Ga", "Ga", "Sb", "Ga", "Sb", "Sb", "Ga", "Ga", "Sb", "Ga", "Sb", "Sb", "Pd", "Pd", "Pd", "Pd", "Pd", "Pd", "Pd", "Pd", "Pd", "Pd", "Ga", "Si", "Ga", "Si", "Si", "Si", "Si", "Si", "Si", "Si", "Pd", "Pd", "Pd", "Pd", "Pd", "Pd", "Pd", "Pd", "Pd", "Pd", "Si", "Si", "Si", "Si", "Si", "Si", "Si", "Si", "Si", "Si", "Pd", "Pd", "Pd", "Pd", "Pd", "Pd", "Pd", "Pd", "Pd", "Pd", "Si", "Si", "Si", "Si", "Si", "Si", "Si", "Si", "Si", "Si", "Pd", "Pd", "Pd", "Pd", "Pd", "Pd", "Pd", "Pd", "Pd", "Pd", "Si", "Si", "Si", "Si", "Si", "Si", "Si", "Si", "Si", "Si", "Pd", "Pd", "Pd", "Pd", "Pd", "Pd", "Pd", "Pd", "Pd", "Pd", "Si", "Si", "Si", "Si", "Si", "Si", "Si", "Si", "Si", "Si"], "cartesian_positions_angstrom": [[-2.852, 10.019, -17.675], [-1.984, 6.505, -17.66], [4.061, 8.323, -17.59], [-3.742, 13.504, -17.596], [-1.126, 3.079, -17.587], [0.802, 5.448, -17.59], [-6.165, 7.199, -17.592], [-7.038, 10.69, -17.55], [-0.074, 8.948, -17.544], [-0.937, 12.424, -17.534], [-3.851, 7.893, -16.61], [-4.74, 11.344, -16.577], [-2.975, 4.444, -16.502], [2.156, 9.645, -16.451], [-5.546, 14.882, -16.448], [-0.406, 6.946, -15.838], [-7.307, 8.775, -15.802], [-1.324, 10.54, -15.763], [-2.19, 14.005, -15.76], [0.413, 3.544, -15.67], [-3.588, 9.784, -15.091], [-2.698, 6.429, -15.06], [-1.892, 2.905, -14.941], [-4.411, 13.188, -14.948], [-5.512, 7.451, -14.95], [3.46, 8.205, -14.907], [1.378, 5.628, -14.9], [-0.358, 12.702, -14.852], [-6.399, 10.863, -14.849], [0.385, 9.008, -14.838], [-0.074, 1.655, -13.306], [-4.399, 15.082, -13.101], [-4.243, 11.276, -13.036], [0.02, 6.992, -13.016], [-4.396, 6.02, -12.988], [0.13, 10.898, -12.975], [-6.525, 10.816, -11.701], [-2.191, 6.508, -11.572], [-2.245, 15.15, -11.52], [2.191, 6.495, -11.479], [-2.102, 10.892, -11.474], [-2.029, 2.19, -11.458], [-6.485, 8.686, -10.054], [2.091, 4.282, -10.032], [-2.205, 8.679, -10.005], [-2.088, 4.375, -9.964], [2.194, 8.672, -9.944], [-2.176, 13.026, -9.915], [-4.398, 12.989, -8.464], [-0.013, 8.68, -8.458], [-8.632, 8.666, -8.448], [-4.356, 8.682, -8.45], [-4.303, 4.351, -8.442], [0.025, 4.338, -8.388], [0.008, 2.153, -6.893], [0.002, 6.522, -6.896], [0.001, 10.846, -6.912], [-4.332, 6.516, -6.906], [-4.347, 10.84, -6.905], [-4.338, 15.163, -6.917], [-2.168, 15.176, -5.366], [-6.504, 10.84, -5.366], [2.168, 6.504, -5.366], [2.168, 10.84, -5.366], [-2.168, 6.504, -5.366], [-2.168, 10.84, -5.366], [-6.504, 8.672, -3.833], [-6.504, 13.008, -3.833], [2.168, 8.672, -3.833], [-2.168, 4.336, -3.833], [-2.168, 8.672, -3.833], [-2.168, 13.008, -3.833], [0.0, 13.008, -2.3], [-4.336, 8.672, -2.3], [-4.336, 13.008, -2.3], [4.336, 8.672, -2.3], [0.0, 4.336, -2.3], [0.0, 8.672, -2.3], [-4.336, 6.504, -0.766], [-4.336, 10.84, -0.766], [-4.336, 15.176, -0.766], [0.0, 2.168, -0.766], [0.0, 6.504, -0.766], [0.0, 10.84, -0.766], [2.168, 10.84, 0.766], [-2.168, 6.504, 0.766], [-2.168, 10.84, 0.766], [-2.168, 15.176, 0.766], [-6.504, 10.84, 0.766], [2.168, 6.504, 0.766], [-2.168, 4.336, 2.3], [-2.168, 8.672, 2.3], [-2.168, 13.008, 2.3], [-6.504, 8.672, 2.3], [-6.504, 13.008, 2.3], [2.168, 8.672, 2.3], [4.336, 8.672, 3.833], [0.0, 4.336, 3.833], [0.0, 8.672, 3.833], [0.0, 13.008, 3.833], [-4.336, 8.672, 3.833], [-4.336, 13.008, 3.833], [0.0, 2.168, 5.366], [0.0, 6.504, 5.366], [0.0, 10.84, 5.366], [-4.336, 6.504, 5.366], [-4.336, 10.84, 5.366], [-4.336, 15.176, 5.366], [-2.162, 15.127, 6.921], [-6.462, 10.895, 6.9], [2.168, 6.535, 6.942], [2.151, 10.796, 6.896], [-2.181, 6.436, 6.949], [-2.192, 10.819, 6.877], [-6.509, 8.695, 8.384], [-2.117, 12.935, 8.458], [-2.156, 8.665, 8.434], [-2.292, 4.23, 8.484], [-6.469, 13.061, 8.504], [2.192, 8.697, 8.535], [0.059, 1.1, 9.628], [-0.043, 3.625, 9.716], [-0.009, 9.482, 9.883], [-4.347, 8.898, 9.897], [-4.243, 13.128, 10.046], [-0.096, 12.063, 10.077], [-4.677, 10.936, 11.569], [-3.091, 14.341, 11.988], [-4.632, 7.137, 11.993], [-0.846, 7.738, 12.024], [-0.3, 4.22, 12.059], [-1.838, 11.365, 12.099], [-7.577, 9.642, 12.152], [-3.897, 4.55, 12.309], [2.461, 6.745, 12.505], [1.579, 10.31, 12.507], [-6.802, 7.604, 13.737], [-0.782, 9.745, 13.832], [0.114, 5.976, 13.845], [3.462, 8.959, 13.929], [-1.962, 3.882, 13.93], [0.82, 2.894, 13.946], [-1.687, 13.227, 13.958], [-2.672, 7.201, 13.948], [-3.551, 10.877, 14.007], [-4.447, 14.059, 14.096], [-5.889, 10.015, 14.697], [0.149, 11.825, 14.782], [1.064, 8.224, 14.792], [1.98, 4.811, 14.837], [-4.946, 6.569, 14.861], [-2.458, 9.192, 15.468], [-4.125, 16.044, 15.539], [-0.729, 2.212, 15.599], [-1.564, 5.685, 15.605], [-3.301, 12.605, 15.704], [-6.197, 8.062, 16.552], [-0.167, 9.88, 16.579], [0.727, 6.309, 16.608], [-3.384, 7.114, 16.617], [-0.984, 13.332, 16.638], [-2.565, 3.554, 16.628], [-7.092, 11.608, 16.633], [2.73, 8.757, 16.644], [-4.246, 10.459, 16.672], [-5.173, 13.983, 16.724], [-2.864, 14.664, 17.573], [-8.016, 9.47, 17.544], [-0.274, 4.246, 17.566], [-1.086, 7.745, 17.532], [-1.98, 11.209, 17.582], [-5.448, 12.049, 18.374], [2.345, 6.874, 18.37], [1.494, 10.313, 18.332], [-3.7, 5.148, 18.371], [-4.594, 8.596, 18.355], [-1.679, 13.104, 19.326], [-6.878, 7.902, 19.302], [0.917, 2.689, 19.324], [0.049, 6.165, 19.316], [-0.803, 9.622, 19.304], [-4.451, 14.192, 19.375], [3.368, 8.994, 19.341], [-1.86, 3.774, 19.34], [-2.706, 7.265, 19.325], [-3.579, 10.721, 19.362], [-5.009, 6.56, 20.269], [-5.885, 10.022, 20.283], [1.918, 4.818, 20.286], [1.063, 8.288, 20.271], [0.184, 11.752, 20.276], [-3.283, 12.622, 21.099], [-4.148, 16.096, 21.091], [-0.686, 2.212, 21.094], [-1.554, 5.685, 21.086], [-2.41, 9.15, 21.088], [-0.98, 13.332, 22.033], [-6.184, 8.117, 22.03], [-7.051, 11.589, 22.028], [0.756, 6.39, 22.022], [-0.11, 9.858, 22.025], [-5.15, 13.968, 22.071], [2.656, 8.761, 22.06], [-2.552, 3.559, 22.057], [-3.416, 7.029, 22.052], [-4.28, 10.488, 22.064], [-2.853, 14.669, 23.004], [-8.055, 9.46, 23.0], [-0.251, 4.262, 22.996], [-1.117, 7.732, 22.993], [-1.976, 11.205, 22.998], [-5.447, 12.068, 23.808], [2.356, 6.861, 23.81], [1.489, 10.331, 23.811], [-3.722, 5.132, 23.812], [-4.586, 8.598, 23.812], [-1.687, 13.105, 24.757], [-6.892, 7.89, 24.756], [0.92, 2.692, 24.731], [0.051, 6.165, 24.721], [-0.811, 9.624, 24.747], [-4.447, 14.189, 24.791], [3.355, 8.981, 24.787], [-1.859, 3.785, 24.768], [-2.719, 7.256, 24.776], [-3.576, 10.729, 24.77], [-5.024, 6.562, 25.734], [-5.877, 10.003, 25.714], [1.933, 4.822, 25.715], [1.066, 8.299, 25.733], [0.163, 11.756, 25.731], [-3.283, 12.606, 26.545], [-4.148, 16.089, 26.554], [-0.689, 2.217, 26.516], [-1.563, 5.699, 26.511], [-2.419, 9.147, 26.514]]}, "structure_relaxed_in_r2scan": {"lattice_angstrom": [[4.336, 8.672, 0.0], [-8.672, 8.672, 0.0], [3.615, -3.645, 45.029]], "species": ["Pd", "Pd", "Pd", "Pd", "Pd", "Pd", "Pd", "Pd", "Pd", "Pd", "Si", "Si", "Si", "Si", "Si", "Si", "Si", "Si", "Si", "Si", "Pd", "Pd", "Pd", "Pd", "Pd", "Pd", "Pd", "Pd", "Pd", "Pd", "Sb", "Sb", "Sb", "Sb", "Sb", "Sb", "Ga", "Ga", "Ga", "Ga", "Ga", "Ga", "Sb", "Sb", "Sb", "Sb", "Sb", "Sb", "Ga", "Ga", "Ga", "Ga", "Ga", "Ga", "Sb", "Sb", "Sb", "Sb", "Sb", "Sb", "Ga", "Ga", "Ga", "Ga", "Ga", "Ga", "Sb", "Sb", "Sb", "Sb", "Sb", "Sb", "Ga", "Ga", "Ga", "Ga", "Ga", "Ga", "Sb", "Sb", "Sb", "Sb", "Sb", "Sb", "Ga", "Ga", "Ga", "Ga", "Ga", "Ga", "Sb", "Sb", "Sb", "Sb", "Sb", "Sb", "Ga", "Ga", "Ga", "Ga", "Ga", "Ga", "Sb", "Sb", "Sb", "Sb", "Sb", "Sb", "Ga", "Ga", "Ga", "Ga", "Ga", "Ga", "Sb", "Sb", "Sb", "Sb", "Sb", "Sb", "Ga", "Ga", "Ga", "Ga", "Ga", "Ga", "Sb", "Ga", "Sb", "Sb", "Ga", "Ga", "Sb", "Ga", "Sb", "Sb", "Pd", "Pd", "Pd", "Pd", "Pd", "Pd", "Pd", "Pd", "Pd", "Pd", "Ga", "Si", "Ga", "Si", "Si", "Si", "Si", "Si", "Si", "Si", "Pd", "Pd", "Pd", "Pd", "Pd", "Pd", "Pd", "Pd", "Pd", "Pd", "Si", "Si", "Si", "Si", "Si", "Si", "Si", "Si", "Si", "Si", "Pd", "Pd", "Pd", "Pd", "Pd", "Pd", "Pd", "Pd", "Pd", "Pd", "Si", "Si", "Si", "Si", "Si", "Si", "Si", "Si", "Si", "Si", "Pd", "Pd", "Pd", "Pd", "Pd", "Pd", "Pd", "Pd", "Pd", "Pd", "Si", "Si", "Si", "Si", "Si", "Si", "Si", "Si", "Si", "Si", "Pd", "Pd", "Pd", "Pd", "Pd", "Pd", "Pd", "Pd", "Pd", "Pd", "Si", "Si", "Si", "Si", "Si", "Si", "Si", "Si", "Si", "Si"], "cartesian_positions_angstrom": [[-2.851, 10.011, -17.651], [-1.981, 6.5, -17.614], [4.08, 8.32, -17.571], [-3.744, 13.516, -17.563], [-1.117, 3.09, -17.577], [0.806, 5.469, -17.592], [-6.145, 7.232, -17.574], [-7.028, 10.69, -17.534], [-0.068, 8.957, -17.54], [-0.918, 12.454, -17.527], [-3.813, 7.869, -16.555], [-4.73, 11.333, -16.561], [-2.948, 4.426, -16.486], [2.164, 9.622, -16.468], [-5.545, 14.892, -16.455], [-0.371, 6.963, -15.836], [-7.29, 8.754, -15.775], [-1.335, 10.542, -15.726], [-2.204, 13.99, -15.715], [0.429, 3.529, -15.666], [-3.602, 9.779, -15.07], [-2.655, 6.398, -15.003], [-1.878, 2.835, -14.945], [-4.409, 13.185, -14.908], [-5.498, 7.409, -14.924], [3.48, 8.228, -14.878], [1.382, 5.623, -14.914], [-0.344, 12.695, -14.867], [-6.391, 10.846, -14.853], [0.395, 9.031, -14.839], [-0.081, 1.672, -13.264], [-4.418, 15.098, -13.094], [-4.284, 11.259, -13.02], [0.002, 6.986, -13.031], [-4.384, 5.936, -12.965], [0.107, 10.909, -12.962], [-6.53, 10.819, -11.659], [-2.186, 6.496, -11.567], [-2.254, 15.17, -11.544], [2.162, 6.484, -11.493], [-2.118, 10.875, -11.485], [-2.041, 2.226, -11.462], [-6.491, 8.686, -10.038], [2.078, 4.284, -10.014], [-2.217, 8.666, -10.001], [-2.096, 4.382, -9.941], [2.188, 8.678, -9.967], [-2.182, 13.03, -9.939], [-4.393, 12.989, -8.467], [-0.013, 8.681, -8.467], [-8.652, 8.67, -8.449], [-4.357, 8.68, -8.442], [-4.318, 4.353, -8.444], [0.018, 4.342, -8.37], [0.004, 2.152, -6.89], [0.005, 6.53, -6.894], [-0.003, 10.846, -6.916], [-4.335, 6.514, -6.904], [-4.345, 10.842, -6.906], [-4.341, 15.163, -6.918], [-2.168, 15.176, -5.366], [-6.504, 10.84, -5.366], [2.168, 6.504, -5.366], [2.168, 10.84, -5.366], [-2.168, 6.504, -5.366], [-2.168, 10.84, -5.366], [-6.504, 8.672, -3.833], [-6.504, 13.008, -3.833], [2.168, 8.672, -3.833], [-2.168, 4.336, -3.833], [-2.168, 8.672, -3.833], [-2.168, 13.008, -3.833], [0.0, 13.008, -2.3], [-4.336, 8.672, -2.3], [-4.336, 13.008, -2.3], [4.336, 8.672, -2.3], [0.0, 4.336, -2.3], [0.0, 8.672, -2.3], [-4.336, 6.504, -0.766], [-4.336, 10.84, -0.766], [-4.336, 15.176, -0.766], [0.0, 2.168, -0.766], [0.0, 6.504, -0.766], [0.0, 10.84, -0.766], [2.168, 10.84, 0.766], [-2.168, 6.504, 0.766], [-2.168, 10.84, 0.766], [-2.168, 15.176, 0.766], [-6.504, 10.84, 0.766], [2.168, 6.504, 0.766], [-2.168, 4.336, 2.3], [-2.168, 8.672, 2.3], [-2.168, 13.008, 2.3], [-6.504, 8.672, 2.3], [-6.504, 13.008, 2.3], [2.168, 8.672, 2.3], [4.336, 8.672, 3.833], [0.0, 4.336, 3.833], [0.0, 8.672, 3.833], [0.0, 13.008, 3.833], [-4.336, 8.672, 3.833], [-4.336, 13.008, 3.833], [0.0, 2.168, 5.366], [0.0, 6.504, 5.366], [0.0, 10.84, 5.366], [-4.336, 6.504, 5.366], [-4.336, 10.84, 5.366], [-4.336, 15.176, 5.366], [-2.158, 15.147, 6.907], [-6.457, 10.909, 6.901], [2.167, 6.537, 6.937], [2.154, 10.785, 6.894], [-2.182, 6.432, 6.926], [-2.19, 10.82, 6.861], [-6.498, 8.705, 8.379], [-2.094, 12.949, 8.428], [-2.15, 8.65, 8.394], [-2.284, 4.236, 8.47], [-6.465, 13.07, 8.513], [2.194, 8.683, 8.553], [0.07, 1.092, 9.635], [-0.042, 3.613, 9.72], [-0.038, 9.511, 9.825], [-4.32, 8.865, 9.878], [-4.199, 13.138, 10.01], [-0.072, 12.067, 10.02], [-4.55, 10.924, 11.523], [-3.203, 14.349, 12.022], [-4.514, 7.133, 11.995], [-0.953, 7.764, 12.016], [-0.298, 4.235, 12.059], [-1.856, 11.369, 12.11], [-7.582, 9.639, 12.172], [-3.975, 4.517, 12.283], [2.452, 6.758, 12.53], [1.555, 10.292, 12.51], [-6.769, 7.577, 13.697], [-0.778, 9.766, 13.86], [0.083, 6.001, 13.826], [3.462, 8.971, 13.933], [-1.972, 3.862, 13.917], [0.807, 2.921, 13.958], [-1.711, 13.201, 13.955], [-2.674, 7.277, 14.003], [-3.548, 10.865, 14.032], [-4.476, 14.08, 14.13], [-5.89, 10.029, 14.654], [0.144, 11.857, 14.774], [1.071, 8.238, 14.79], [1.949, 4.837, 14.843], [-4.956, 6.531, 14.86], [-2.457, 9.22, 15.502], [-4.115, 16.071, 15.528], [-0.748, 2.234, 15.586], [-1.572, 5.692, 15.593], [-3.31, 12.593, 15.692], [-6.215, 8.054, 16.542], [-0.176, 9.868, 16.606], [0.712, 6.323, 16.611], [-3.399, 7.096, 16.641], [-0.991, 13.313, 16.651], [-2.569, 3.564, 16.631], [-7.105, 11.574, 16.635], [2.738, 8.778, 16.652], [-4.267, 10.448, 16.678], [-5.178, 13.969, 16.74], [-2.86, 14.646, 17.568], [-8.003, 9.458, 17.55], [-0.26, 4.239, 17.565], [-1.086, 7.745, 17.542], [-1.99, 11.199, 17.592], [-5.447, 12.037, 18.369], [2.349, 6.869, 18.357], [1.505, 10.321, 18.327], [-3.702, 5.143, 18.367], [-4.596, 8.59, 18.352], [-1.675, 13.107, 19.335], [-6.873, 7.904, 19.291], [0.914, 2.7, 19.319], [0.059, 6.173, 19.314], [-0.796, 9.642, 19.308], [-4.454, 14.189, 19.368], [3.365, 8.979, 19.331], [-1.864, 3.783, 19.328], [-2.71, 7.253, 19.321], [-3.583, 10.712, 19.367], [-5.024, 6.563, 20.283], [-5.896, 10.022, 20.297], [1.905, 4.818, 20.295], [1.056, 8.293, 20.279], [0.176, 11.756, 20.291], [-3.29, 12.63, 21.094], [-4.154, 16.104, 21.084], [-0.685, 2.215, 21.083], [-1.558, 5.688, 21.081], [-2.414, 9.151, 21.086], [-0.98, 13.323, 22.04], [-6.186, 8.119, 22.035], [-7.048, 11.584, 22.031], [0.754, 6.406, 22.027], [-0.106, 9.852, 22.031], [-5.153, 13.972, 22.057], [2.656, 8.777, 22.055], [-2.545, 3.549, 22.047], [-3.421, 7.031, 22.045], [-4.282, 10.501, 22.067], [-2.842, 14.668, 23.009], [-8.044, 9.458, 23.01], [-0.237, 4.266, 22.996], [-1.117, 7.729, 22.996], [-1.964, 11.198, 23.008], [-5.442, 12.079, 23.797], [2.362, 6.863, 23.8], [1.499, 10.332, 23.809], [-3.702, 5.121, 23.797], [-4.576, 8.592, 23.8], [-1.684, 13.103, 24.76], [-6.881, 7.888, 24.763], [0.928, 2.699, 24.748], [0.047, 6.17, 24.73], [-0.807, 9.621, 24.76], [-4.449, 14.197, 24.79], [3.359, 8.977, 24.789], [-1.847, 3.778, 24.76], [-2.72, 7.254, 24.777], [-3.583, 10.726, 24.768], [-5.021, 6.552, 25.728], [-5.883, 10.006, 25.702], [1.924, 4.825, 25.707], [1.063, 8.3, 25.741], [0.165, 11.756, 25.734], [-3.278, 12.618, 26.538], [-4.148, 16.096, 26.553], [-0.696, 2.228, 26.513], [-1.57, 5.7, 26.496], [-2.426, 9.153, 26.506]]}}, {"contact_face": "(110)", "contact_strains_percent": [0.1, -6.6], "area_angstrom2": 37.6, "formula": "Ga16Pd18Sb18Si16", "electron_barrier_eV": 0.54, "hole_barrier_eV": -0.0, "interface_energy_J_per_m2": 0.46, "k_mesh": [4, 4, 1], "largest_force_eV_per_angstrom": 0.055, "relaxation_settled": true, "thickest_mixed_layer_angstrom": 0.0, "contact_atoms": 34, "contact_atoms_over_3.6_angstrom_from_the_semiconductors": 26, "structure_from_the_learned_potential": {"lattice_angstrom": [[4.336, 4.336, 0.0], [-4.336, 4.336, 0.0], [2.164, 2.115, 39.704]], "species": ["Pd", "Pd", "Si", "Si", "Pd", "Pd", "Si", "Si", "Pd", "Pd", "Sb", "Sb", "Ga", "Ga", "Sb", "Sb", "Ga", "Ga", "Sb", "Sb", "Ga", "Ga", "Sb", "Sb", "Ga", "Ga", "Sb", "Sb", "Ga", "Ga", "Sb", "Sb", "Ga", "Ga", "Sb", "Sb", "Ga", "Ga", "Sb", "Sb", "Ga", "Ga", "Sb", "Sb", "Pd", "Pd", "Si", "Si", "Pd", "Pd", "Si", "Si", "Pd", "Pd", "Si", "Si", "Pd", "Pd", "Si", "Si", "Pd", "Pd", "Si", "Si", "Pd", "Pd", "Si", "Si"], "cartesian_positions_angstrom": [[-0.737, 5.619, -17.635], [-0.746, 1.199, -17.624], [0.342, 7.776, -17.049], [1.417, 5.542, -16.402], [-1.781, 3.349, -16.312], [2.459, 3.372, -16.197], [0.343, 2.285, -15.656], [-1.731, 5.474, -15.201], [-3.869, 4.497, -14.711], [0.268, 4.41, -14.631], [-0.026, 6.684, -13.194], [-0.012, 2.2, -12.945], [-2.109, 6.534, -11.527], [2.083, 6.454, -11.525], [-2.154, 4.332, -10.012], [2.166, 4.327, -9.948], [-4.312, 4.351, -8.451], [-0.012, 4.329, -8.435], [0.002, 2.168, -6.892], [0.0, 6.51, -6.907], [-2.168, 2.168, -5.366], [2.168, 2.168, -5.366], [-2.168, 4.336, -3.833], [2.168, 4.336, -3.833], [0.0, 0.0, -2.3], [0.0, 4.336, -2.3], [0.0, 2.168, -0.766], [0.0, 6.504, -0.766], [-2.168, 2.168, 0.766], [2.168, 2.168, 0.766], [-2.168, 4.336, 2.3], [2.168, 4.336, 2.3], [0.0, 0.0, 3.833], [0.0, 4.336, 3.833], [0.0, 2.168, 5.366], [0.0, 6.504, 5.366], [-2.16, 2.184, 6.915], [2.16, 2.149, 6.906], [2.15, 4.325, 8.414], [-2.179, 4.34, 8.477], [-0.054, 8.582, 9.988], [0.018, 4.39, 9.992], [0.032, 2.148, 11.409], [0.163, 6.473, 11.657], [2.237, 2.389, 13.106], [-2.011, 2.595, 13.175], [-1.035, 4.729, 13.671], [0.108, 2.459, 14.131], [1.201, 4.582, 14.664], [-3.158, 4.674, 14.784], [3.367, 3.536, 14.882], [1.268, 6.8, 15.517], [-0.889, 5.716, 16.111], [-0.973, 1.368, 16.104], [0.179, 3.561, 16.607], [1.236, 1.306, 17.096], [-2.006, 3.508, 17.567], [2.37, 3.472, 17.587], [0.166, 6.712, 18.081], [2.437, 5.657, 18.579], [-4.11, 4.539, 19.096], [0.249, 4.515, 19.08], [1.365, 2.392, 19.597], [-1.915, 4.457, 20.098], [-0.818, 2.322, 20.587], [-0.78, 6.62, 20.605], [1.351, 5.524, 21.082], [3.606, 4.469, 21.562]]}, "structure_relaxed_in_r2scan": {"lattice_angstrom": [[4.336, 4.336, 0.0], [-4.336, 4.336, 0.0], [2.119, 2.157, 39.671]], "species": ["Pd", "Pd", "Si", "Si", "Pd", "Pd", "Si", "Si", "Pd", "Pd", "Sb", "Sb", "Ga", "Ga", "Sb", "Sb", "Ga", "Ga", "Sb", "Sb", "Ga", "Ga", "Sb", "Sb", "Ga", "Ga", "Sb", "Sb", "Ga", "Ga", "Sb", "Sb", "Ga", "Ga", "Sb", "Sb", "Ga", "Ga", "Sb", "Sb", "Ga", "Ga", "Sb", "Sb", "Pd", "Pd", "Si", "Si", "Pd", "Pd", "Si", "Si", "Pd", "Pd", "Si", "Si", "Pd", "Pd", "Si", "Si", "Pd", "Pd", "Si", "Si", "Pd", "Pd", "Si", "Si"], "cartesian_positions_angstrom": [[-0.696, 5.595, -17.61], [-0.675, 1.179, -17.556], [0.368, 7.739, -16.995], [1.46, 5.531, -16.376], [-1.748, 3.351, -16.28], [2.471, 3.362, -16.142], [0.363, 2.302, -15.598], [-1.719, 5.454, -15.176], [-3.886, 4.497, -14.69], [0.288, 4.419, -14.582], [-0.058, 6.704, -13.17], [-0.035, 2.206, -12.916], [-2.121, 6.539, -11.505], [2.064, 6.462, -11.515], [-2.17, 4.335, -10.003], [2.145, 4.335, -9.937], [-4.323, 4.362, -8.444], [-0.021, 4.335, -8.423], [-0.003, 2.174, -6.893], [-0.005, 6.519, -6.91], [-2.168, 2.168, -5.366], [2.168, 2.168, -5.366], [-2.168, 4.336, -3.833], [2.168, 4.336, -3.833], [0.0, 0.0, -2.3], [0.0, 4.336, -2.3], [0.0, 2.168, -0.766], [0.0, 6.504, -0.766], [-2.168, 2.168, 0.766], [2.168, 2.168, 0.766], [-2.168, 4.336, 2.3], [2.168, 4.336, 2.3], [0.0, 0.0, 3.833], [0.0, 4.336, 3.833], [0.0, 2.168, 5.366], [0.0, 6.504, 5.366], [-2.156, 2.174, 6.905], [2.162, 2.14, 6.893], [2.161, 4.307, 8.402], [-2.174, 4.323, 8.469], [-0.046, 8.552, 9.981], [0.03, 4.368, 9.975], [0.037, 2.113, 11.386], [0.194, 6.43, 11.639], [2.252, 2.398, 13.063], [-2.008, 2.572, 13.164], [-1.045, 4.732, 13.657], [0.133, 2.475, 14.075], [1.197, 4.58, 14.625], [-3.152, 4.697, 14.757], [3.366, 3.567, 14.86], [1.241, 6.813, 15.475], [-0.903, 5.745, 16.091], [-0.984, 1.431, 16.038], [0.158, 3.613, 16.594], [1.21, 1.306, 17.06], [-2.033, 3.526, 17.552], [2.34, 3.501, 17.561], [0.129, 6.736, 18.082], [2.462, 5.682, 18.544], [-4.107, 4.56, 19.107], [0.248, 4.543, 19.052], [1.366, 2.438, 19.611], [-1.914, 4.442, 20.074], [-0.814, 2.319, 20.596], [-0.792, 6.617, 20.607], [1.327, 5.527, 21.094], [3.629, 4.473, 21.561]]}}], "notes_on_the_results": {"notes": ["in cell 2 the two interfaces together are rich in the semiconductor's anions, as the search could choose among a face's endings and add atoms; a real contact with fewer to draw on could have another barrier", "at hole barriers under −0.07 eV the Fermi level is inside r²SCAN's own valence band, whose holes may hold the barrier up", "the search could add or remove atoms at the chemical potentials given, as if from a reservoir, and the interface energy includes what that gained; had the two crystals been their only source, with pure elements left over, the same cells would give 0.91 J/m², or less if those elements reacted in turn", "the calculated gap is 0.2 to 0.4 eV narrower than the measured one"]}, "run_times": ["structure search with the learned potential PET-MAD, 2 runs (68 to 236 atoms): 513 to 1,294 s each on 16 vCPUs (AMD EPYC).", "r²SCAN relaxation in our DFT code (236 atoms): 619 s on 60 vCPUs (Intel Xeon).", "r²SCAN single point in our DFT code (236 atoms): 1,376 s on 60 vCPUs (Intel Xeon).", "r²SCAN relaxation in our DFT code (68 atoms): 55 s on 16 vCPUs (Intel Xeon).", "r²SCAN single point in our DFT code (68 atoms): 49 s on 16 vCPUs (AMD EPYC)."]}